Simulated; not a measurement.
{"formula": "Ca10(PO4)6S", "space_group": "P-3", "property": "relaxed structure and formation energy", "method": {"name": "r²SCAN", "program": "dft", "known_error": "On oxides and halides in our tests, it missed measured formation enthalpies by 0.07 eV per atom and volumes by 1% on average. Its competing phases and elements may have used one too. Put on one zero, their energies agreed within 0.13 meV per atom in nine of ten, but about one magnetic run in fifty ended in another state."}, "notes": ["The hull is built from a list of measured and predicted phases of these elements, in the same method. Most of those were relaxed by a learned potential and then loosely by DFT, which in a few left the potential's cell as it was.", "A label such as Ca1 counts that element's sites, in the structure's order.", "Our list of phases has no other structure of this formula, so none was compared.", "The relaxed crystal is itself among the listed phases, one from the Materials Project.", "The gap in r²SCAN is typically 20 to 30% too narrow, by our tests."], "structure": {"cell": {"a": 9.455, "c": 6.817}, "sites": [["Ca", "2d", "1/3", "2/3", 0.0137], ["Ca", "2d", "1/3", "2/3", 0.521], ["Ca", "6g", -0.0105, 0.2467, 0.2453], ["P", "6g", 0.0285, 0.6294, 0.2528], ["O", "6g", 0.069, 0.7632, 0.4076], ["O", "6g", 0.1006, 0.7138, 0.0557], ["O", "6g", 0.1153, 0.5314, 0.301], ["O", "6g", 0.1579, 0.4832, 0.7564], ["S", "1a", 0, 0, 0]], "relaxed_in": "r²SCAN", "before_relaxation": {"source": "a calculated one from the Materials Project", "space_group": "P-3", "cell": {"a": 9.68, "c": 6.782}, "sites": [["Ca", "2d", "1/3", "2/3", 0.0182], ["Ca", "2d", "1/3", "2/3", 0.5253], ["Ca", "6g", 0.0075, 0.2565, 0.2372], ["P", "6g", 0.0306, 0.6252, 0.2534], ["O", "6g", 0.0705, 0.7565, 0.4212], ["O", "6g", 0.1023, 0.7169, 0.0574], ["O", "6g", 0.1236, 0.5345, 0.2951], ["O", "6g", 0.1506, 0.4931, 0.7616], ["S", "1a", 0, 0, 0]]}}, "values": {"formation_energy_eV_per_atom": -3.124, "energy_above_hull_meV_per_atom": 0, "cohesive_energy_eV_per_atom": 5.86, "band_gap_eV": 4.36, "gap_is_direct": true, "least_direct_gap_eV": 4.36, "density_g_per_cm3": 3.15, "volume_Å3_per_atom": 12.87, "magnetic_order": "none", "dimensions_of_bonding": 3, "is_polar": false, "nearest_neighbours_Å": {"P–O": 1.54, "Ca–O": 2.32, "Ca–S": 2.91}, "neighbours": {"Ca1": "9 O (3 at 2.44, 3 at 2.47 and 3 at 2.66 Å)", "Ca2": "6 O at 2.34 Å [distorted CaO₆ trigonal prism; 3 more O at 3.16 Å]", "Ca3": "7 O (6 at 2.32 to 2.75 and 1 at 3.10 Å) and 1 S at 2.91 Å [1 more O at 3.47 Å]", "P": "4 O (3 at 1.54 and 1 at 1.55 Å)", "O1": "1 P at 1.54 Å and 4 Ca (2 at 2.39 to 2.42 and 2 at 3.10 to 3.16 Å)", "O2 and O4": "1 P at 1.54 Å and 3 Ca at 2.32 to 2.75 Å", "O3": "1 P at 1.55 Å and 3 Ca (1 at 2.34, 1 at 2.37 and 1 at 2.66 Å)", "S": "6 Ca at 2.91 Å"}, "shortest_distances_of_other_pairs_Å": {"Ca–P": 3.14, "Ca–Ca": 3.36}, "lowest_mixture_of_other_formulas": [{"formula": "Ca3(PO4)2", "space_group": "R3", "share_of_atoms": 0.951, "formation_energy_eV_per_atom": -3.138, "structure_is_from": "the Materials Project"}, {"formula": "CaS", "space_group": "Fm-3m", "share_of_atoms": 0.049, "formation_energy_eV_per_atom": -2.461, "structure_is_from": "the Materials Project"}], "energy_above_that_mixture_meV_per_atom": -19}, "notes_on_the_results": {"notes": ["DFT reaches this structure both by itself and after a learned potential has taken the relaxation's first steps. No distortion of lower symmetry was looked for, except any that an order of spins or orbitals brings, so the crystal may be unstable against one.", "Through its 9 O, Ca1 shares faces with 2 Ca, edges with 6 Ca and 3 P, and corners with 3 P. Through its 6 O, Ca2 shares faces with 2 Ca, and corners with 6 Ca (Ca–O–Ca 102 to 122°) and 6 P. Through its 7 O and 1 S, Ca3 shares edges with 8 Ca and 2 P, and corners with 3 Ca and 3 P. Through its 4 O, P shares edges with 3 Ca, and corners with 6 Ca.", "The formation energy is relative to fcc Ca, black P (measured enthalpies usually start from red P or else from white P, which lies higher), O₂ molecules and orthorhombic S₈.", "No moments survive from a start with parallel spins.", "The band gap is direct, at Γ."]}, "run_times": {"relaxation_and_ground_state": ["The learned potential PET-MAD, first guess at the structure, which DFT may not use (41 atoms): 25 s on 4 vCPUs (AMD EPYC).", "r²SCAN single point, 3 runs (41 atoms): from 14 s (24 k-points, spin-polarised) to 17 s (96 k-points) on 16 vCPUs (AMD EPYC), summing to 47 s.", "r²SCAN relaxation, 2 runs (41 atoms): 14 s (12 k-points, 7 steps) and 16 s (24 k-points, 5 steps) on 16 vCPUs (AMD EPYC).", "r²SCAN single point with band energies, 2 runs (41 atoms, 24 k-points): 11 s (bands at 7 k-points) and 17 s (bands at 20 k-points) on 16 vCPUs (AMD EPYC).", "Together these used 30 vCPU-minutes."]}}